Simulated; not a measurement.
{"formula": "C5H6Br2S5", "space_group": "P-1", "property": "Bader charges", "method": {"name": "r²SCAN+rVV10, with Bader's analysis of the density", "program": "our DFT code", "known_error": "In our tests on over 100 crystals, our DFT code's and VASP's mean charges of an element differed by 0.01 e in the median, and by about 0.3 e at most, in perchlorates, where our DFT code's match a calculation with all the electrons."}, "notes": ["Sites are numbered by element in the order of the structure's list, and are given only where an element's atoms differ by 0.05 e or more.", "A Bader charge is not an oxidation state: in a salt it's usually smaller, and in an alloy it also counts how the atoms share the space.", "Our own script averages the atoms' charges, and gives any maximum of the density on a bond between two like atoms of a non-metal or metalloid to those atoms."], "caution": "The crystal's structure or ground state is in some doubt; see the notes after the results.", "structure": {"cell": {"a": 6.886, "b": 8.259, "c": 10.577, "alpha": 68.6, "beta": 86.91, "gamma": 89.29}, "sites": [["C", "2i", 0.0834, 0.2481, 0.4978], ["C", "2i", 0.2499, 0.0027, 0.9933], ["C", "2i", 0.2813, 0.131, 0.7326], ["C", "2i", 0.2914, 0.9549, 0.7662], ["C", "2i", 0.3074, 0.6326, 0.7442], ["H", "2i", 0.0354, 0.6766, 0.4799], ["H", "2i", 0.0486, 0.1098, 0.5396], ["H", "2i", 0.1143, 0.2876, 0.3886], ["H", "2i", 0.1606, 0.6038, 0.7912], ["H", "2i", 0.3302, 0.57, 0.6699], ["H", "2i", 0.4173, 0.5872, 0.8197], ["S", "2i", 0.2303, 0.9749, 0.1641], ["S", "2i", 0.2519, 0.201, 0.8675], ["S", "2i", 0.2683, 0.8311, 0.939], ["S", "2i", 0.3057, 0.2873, 0.5686], ["S", "2i", 0.3372, 0.8613, 0.6459], ["Br", "2i", 0.2174, 0.291, 0.1222], ["Br", "2i", 0.2419, 0.6516, 0.245]], "relaxed_in": "r²SCAN+rVV10", "starting_structure": "a measured one from the Crystallography Open Database"}, "values": {"mean_charges_e": {"C": -0.32, "H": 0.08, "S": 0.36, "Br": -0.34}, "charges_of_unlike_sites_e": {"C1": -0.14, "C2": -0.63, "C3": -0.29, "C4": -0.36, "C5": -0.17, "S1": 0.36, "S2": 0.55, "S3": 0.5, "S4": 0.15, "S5": 0.25}, "mean_basin_volumes_Å3": {"C": 10.3, "H": 6.4, "S": 23.0, "Br": 36.3}}, "ground_state": {"method": "r²SCAN+rVV10", "program": "our DFT code", "energy_above_hull_meV_per_atom": 149, "magnetic_order": "none"}, "notes_on_the_results": {"notes": ["The remaining notes are on the crystal's structure and ground state.", "In our tests on crystals of molecules, so narrow a gap in r²SCAN+rVV10 was typically 25 to 40% narrower than HSE06's, which may itself be too narrow."]}, "run_times": {"this_property": ["Our DFT code, r²SCAN+rVV10 single point with Bader charges (36 atoms, 72 k-points): 30 s on 16 vCPUs (AMD EPYC)."]}}